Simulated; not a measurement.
{"formula": "MgCoRh2", "space_group": "P4/mmm", "property": "orbital make-up of the electronic states", "method": {"name": "r²SCAN, with Löwdin's projections of the states", "program": "our DFT code", "known_error": "In our tests on 61 crystals, our DFT code and VASP agreed within 0.05 eV on a centre and 1 point on a share nine times in ten, but another choice of orbitals often changes a share by 10 to 60% of itself, and typically moves a centre by 0.1 eV, or by 0.3 for an early metal's d and 0.7 for a metal's p."}, "notes": ["Our DFT code projects the states on free atoms' orbitals, made orthogonal by Löwdin's method, and our own script averages over energy, so counts and shares are approximate.", "A shell's centre is the mean energy of the middle 80% of its filled states, over all its element's atoms, and its marks are the means around their 10% and 90% points. Its count includes its share of the bonds, so a formally empty shell has one too.", "Energies are from the Fermi level, and states are counted down to −12 eV. A shell may have gaps between its marks, so its centre is a mean and needn't be a level. Weight in a distant band can pull a mark far out, and the centre too.", "Densities of states are of both spins, and are converged to about 5%, except beside narrow peaks and in dips. Those at the Fermi level are averaged over about 0.1 eV, so beside a steep edge they take in its tail.", "The rest of the states lies in shells that aren't named, such as most elements' outer s, or in no orbital, as between the atoms. Most metals' empty p shells aren't projected on, so their neighbours' counts and shares take in part of that weight.", "The remaining notes are on the crystal's structure and ground state.", "r²SCAN puts the magnetic metals Cr, Fe and Co too low in energy beside many of their compounds, so one that has been made can seem unstable, most of all where that element is among its competing phases.", "r²SCAN can give a metal moments that are too large, or that the real one lacks, and can choose the wrong order."], "caution": "The crystal's structure or ground state is in some doubt; see the notes after the results.", "structure": {"cell": {"a": 3.019, "c": 6.125}, "sites": [["Mg", "1a", 0, 0, 0], ["Co", "1b", 0, 0, 0.5], ["Rh", "2h", 0.5, 0.5, 0.2697]], "relaxed_in": "r²SCAN", "starting_structure": "a calculated one from the Alexandria database"}, "values": {"filled_shells": {"Co 3d": {"electrons_per_atom": 7.4, "centre_eV": -3.73, "lower_mark_eV": -5.5, "upper_mark_eV": -1.3}, "Rh 4d": {"electrons_per_atom": 8.6, "centre_eV": -2.64, "lower_mark_eV": -4.7, "upper_mark_eV": -1.0}}, "states_at_the_fermi_level_per_eV_per_atom": 0.57, "mean_states_per_eV_per_atom_in_ranges_from_the_fermi_level": {"−1.5 to 0 eV": 0.95, "−0.3 to 0 eV": 0.46, "0 to 0.3 eV": 0.87, "0 to 1.5 eV": 0.79}, "shares_at_the_fermi_level_percent": {"Rh 4d": 54, "Co 3d": 33, "the rest": 14}, "states_at_the_fermi_level_per_eV_per_atom_of_its_element": {"Co 3d": 0.75, "Rh 4d": 0.61}}, "ground_state": {"method": "r²SCAN", "program": "our DFT code", "energy_above_hull_meV_per_atom": 21, "magnetic_order": "ferromagnetic"}, "notes_on_the_results": {"notes": ["Within 1.5 eV of the Fermi level the density of states, per eV and atom and averaged over about 0.1 eV, is highest (1.71) at −1.20 eV. Within 1.5 eV of the Fermi level it is lowest (0.33) at the upper end of that range.", "The remaining notes are on the crystal's structure and ground state.", "The ground state leaves out spin–orbit coupling, which is strong on Rh, and can change or remove the moments, and with them the order and any gap."]}, "run_times": {"this_property": ["Our DFT code, r²SCAN single point with density of states (4 atoms, 864 k-points, 5,324-point k-mesh for the density of states, spin-polarised): 1.9 min on 4 vCPUs (Intel Xeon)."]}}